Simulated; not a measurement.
{"formula": "Ni2CuAl", "space_group": "I4/mmm", "property": "plasma frequency and Fermi velocity", "method": {"name": "r²SCAN", "program": "The DFT code and BoltzTraP2 26.3.1", "known_error": "In our tests on 28 metals, its plasma frequencies missed the measured ones by 13% in the median and were mostly too high, most of all in the magnets Fe and FeSn, at 1.7 and 2.6 times the measured."}, "notes": ["BoltzTraP2 interpolated the bands from 380 irreducible k-points. The sums over the Fermi surface are at 300 K, without spin–orbit coupling. The plasma frequency is Drude's, unscreened. All electrons are taken to have one mean free path λ, which isn't calculated. Correlations that make electrons heavier are left out."], "structure": {"cell": {"a": 3.734, "c": 6.455}, "sites": [["Ni", "4d", 0, 0.5, 0.25], ["Cu", "2a", 0, 0, 0], ["Al", "2b", 0, 0, 0.5]], "relaxed_in": "r²SCAN", "starting_structure": "a calculated one from the Alexandria database"}, "values": {"plasma_frequency_eV": 6.17, "rms_fermi_velocity_1e5_m_per_s": 7.47, "resistivity_times_mean_free_path_1e-16_ohm_m2": 9.75, "lowest_plasma_frequency_eV": 5.12, "highest_plasma_frequency_eV": 7.87, "resistivity_times_mean_free_path_along_best_axis_1e-16_ohm_m2": 6.0, "resistivity_times_mean_free_path_along_worst_axis_1e-16_ohm_m2": 14.2}, "ground_state": {"method": "r²SCAN", "program": "dft", "energy_above_hull_meV_per_atom": 8, "magnetic_order": "none"}, "notes_on_the_results": {"notes": ["The plasma frequency is 5.12 eV in the ab plane and 7.87 along c, with a root mean square of 6.17. On their own k-mesh, these sums have 0.29 states per eV and atom at the Fermi level.", "The resistivity times λ is 14.2 × 10⁻¹⁶ Ω m² in the ab plane and 6.00 along c, with a harmonic mean of 9.75.", "The remaining notes are on the crystal's structure and ground state.", "The crystal lies 8 meV per atom above another structure of this formula, one built by analogy with a form of Pt₂CuAl, in space group P4/mmm."]}, "run_times": {"this_property": ["r²SCAN single point with band energies, 3 runs (4 atoms, 972 k-points): from 7 s (bands at 153 k-points) to 14 s (bands at 320 k-points) on 4 vCPUs (AMD EPYC), summing to 31 s.", "BoltzTraP2, band interpolation and Boltzmann transport, 2 runs (4 atoms, 4 bands): 9 s (153 irreducible k-points) and 12 s (380 irreducible k-points) on 4 vCPUs (AMD EPYC).", "Together these used 3.5 vCPU-minutes."]}}